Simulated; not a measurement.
{"fragment": "AlH2(CH2CHCH2)", "formula": "AlC3H7", "face": "CoAl(110)", "about": "Part of a network of reactions for the thermal atomic layer deposition of CoAl on itself. The slab was cut from the crystal at rev-vdW-DF2's lattice (a = 2.839 Å), and is 6.2 Å thick, with its lowest 50% of atoms held and Al and Co outermost. It's the face that NiAl and RhAl have lowest in rev-vdW-DF2, and its surface energy is 5% above that of CoAl's own lowest, (210), at the middle of the film's range of chemical potentials. In rev-vdW-DF2's tests of this slab with Cl, CO and an adatom, a finer k-mesh than the energies' moved an energy of adsorption by up to 0.02 eV (0.8%), a wider cell (where the site was the same) by 0.006 eV (0.3%), and more held layers by 0.04 eV (1.9%), where the percentages are of those energies' mean size. The clean slab has no moment in rev-vdW-DF2, but r²SCAN+rVV10 has a magnetic state that is 41 meV an atom lower, which isn't used.", "method": "Plane-wave PAW DFT. rev-vdW-DF2 made the structures and vibrations, from starts that learned potentials proposed, and r²SCAN+rVV10, optB88-vdW and RPBE are single points on those structures. optB88-vdW is close kin to rev-vdW-DF2, so their agreement shows little, and RPBE has no dispersion, so it binds large fragments too weakly. A star marks what is adsorbed. Each fragment is alone in its cell on a clean face, where a film that grows is crowded and rough. Energies are electronic, with no zero-point energy unless they say so. The slab is Al32Co32, with its lowest 32 atoms held, in a cell of 0.91 nm² by 22.5 Å, with a dipole correction. Its k-mesh is 2×2 shifted for structures and 3×3 shifted for energies, which are extrapolated from a Gaussian smearing of 0.2 eV. Each energy had a search for lower electronic states. rev-vdW-DF2's also tested for a magnet, and the other methods have spin only where it found one. Free molecules and solids were relaxed in rev-vdW-DF2 too, in cells and meshes of their own, and each method has one cutoff for them and the slab. Atoms count as bonded within 1.22 times the sum of their covalent radii plus 0.1 Å, and hollows of different stacking aren't told apart. Wavenumbers are with the slab held still, so by the reduced mass the stretch of a bond to one of its atoms is too low, by up to about half where that atom is much the lighter.", "search": "The learned potential PET-MAD relaxed 56 starts, which were made by docking it at random sites. It then tried 32 changes to the lowest. Another learned potential relaxed 96 more starts. DFT relaxed 5 of the proposed structures.", "known_errors": ["Against 9 binding energies of H, O and small molecules on Ru, Rh and Ir, derived from measurements, the mean absolute error was 0.33 eV (29% of the mean size) in rev-vdW-DF2, 0.49 (43%) in r²SCAN+rVV10, 0.33 (29%) in optB88-vdW and 0.29 (25%) in RPBE. In rev-vdW-DF2, all of them were too strong. RPBE's error is mostly that of NH₃ and two alkanes, which it binds too weakly or not at all. In rev-vdW-DF2, 7 differences between them of over 0.2 eV (0.61 on average) were 25% off, and 100% had the right sign. So rev-vdW-DF2 missed our pass mark (0.2 eV and 25%, with differences under 50% off and 85% right in sign). Trends between faces are barely tested. No measured case had a halogen, a precursor or a large ligand, or was on Mo or a compound.", "In all 26 whole reactions that were checked against tabulated enthalpies (of metal halides, carbonyls and RuO₄), all four methods put the way from the gaseous precursor to the film too far uphill, by a mean 1.6 to 1.9 eV a molecule (47% to 57% of the mean size). Their spread doesn't show this error, and how it's shared among the steps is unknown.", "A random 75 early fragments were searched again, about three times as hard and from another seed. In rev-vdW-DF2 that found a state over 0.1 eV lower (3% of a mean formation energy) in 6 of them, by at most 0.8 eV. The larger ones among them had had about 50 to 65 starts on PET-MAD, where later ones have 112."], "first_starts_that_became_something_else_on_PET-MAD": {"AlH(CH2CHCH2)* + H*": 15, "Al(CH2CHCH2)* + 2 H*": 8, "AlH2* + CH2CHCH2*": 2}, "adsorption_energy_eV": {"reaction": "AlH2(CH2CHCH2)(g) → AlH2(CH2CHCH2)*", "rev-vdW-DF2": -3.58, "r²SCAN+rVV10": -4.04, "optB88-vdW": -3.44, "RPBE": -2.78, "range": "1.26 eV, 36% of their mean size (0.60 eV without RPBE)", "signs": "agree"}, "formation_energy_eV": {"reaction": "Al(solid) + 3 CH4(g) → AlH2(CH2CHCH2)* + 2.5 H2(g)", "rev-vdW-DF2": 0.52, "r²SCAN+rVV10": 0.47, "optB88-vdW": 0.47, "RPBE": 1.57, "range": "1.10 eV, 145% of their mean size (0.05 eV without RPBE)", "signs": "agree"}, "desorption": {"about": "Whole, by detailed balance with an ideal gas, assuming that every collision sticks with no barrier, on 15 sites a nm². It may react sooner. The adsorbate's atoms vibrate harmonically on a rigid slab, with imaginary modes and those under 50 cm⁻¹ raised to that, which understates the entropy of what is loosely bound.", "°C": [200, 300, 400], "rev-vdW-DF2_zero_point_change_on_adsorbing_eV": -0.0, "free_energy_of_adsorption_at_10_Pa_eV": {"rev-vdW-DF2": [-2.34, -2.09, -1.84], "r²SCAN+rVV10": [-2.79, -2.54, -2.29], "optB88-vdW": [-2.19, -1.94, -1.7], "RPBE": [-1.54, -1.28, -1.04]}, "log10_rate_constant_per_s": {"rev-vdW-DF2": [-20.9, -14.4, -9.9], "r²SCAN+rVV10": [-25.8, -18.4, -13.3], "optB88-vdW": [-19.4, -13.2, -8.8], "RPBE": [-12.4, -7.4, -3.9], "range": [13.4, 11.0, 9.4], "range_without_RPBE": [6.4, 5.2, 4.5]}}, "in_rev-vdW-DF2": {"bonded": "Al to 2 Al and 2 Co; H to 1 Co (×2)", "bonds_to_the_slab_Å": {"Al1–Co(s)": [2.34, 2.34], "Al1–Al(s)": [2.76, 2.85], "H10–Co(s)": [1.53], "H11–Co(s)": [1.53]}, "own_bonds_Å": {"Al1–C5": 2.54, "C2–C5": 1.35, "Al1–C7": 1.98, "C5–C7": 1.49, "Al1–H10": 1.99, "Al1–H11": 1.99}, "bader_charge_e": 0.4, "bader_charges_e": {"Al1": 1.83, "C2": -0.08, "C5": -0.09, "C7": -0.63}, "work_function_eV": {"clean": 5.0, "with_it": 4.44}, "d_band_centre_of_the_bonded_atoms_when_clean_eV": -0.72, "largest_move_of_a_slab_atom_Å": 0.14, "wavenumbers_cm-1": "29 52 78 90 158 191 229 247 256 271 406 550 564 593 664 703 869 912 958 982 997 1163 1279 1383 1410 1585 1761 1766 2979 3019 3037 3050 3132", "poses_and_their_eV_above_it_on_the_structures_mesh": [["Al to 2 Al and 2 Co; H to 1 Co (×2)", 0.0], ["Al to 2 Al and 2 Co; C to 1 Al; C to 1 Al and 2 Co; H to 1 Co (×2); C to 1 Co", 0.08]], "structure_Å": "Al1 0.00 0.00 1.78; C2 1.85 -2.09 3.34; H3 1.06 -2.84 3.31; H4 2.87 -2.44 3.18; C5 1.59 -0.79 3.61; H6 2.44 -0.09 3.62; C7 0.24 -0.18 3.73; H8 -0.51 -0.88 4.14; H9 0.23 0.76 4.29; H10 -0.92 -1.72 1.38; H11 1.27 1.48 1.38; Al(s) -1.65 1.17 -0.10; Al(s) 1.76 -1.25 -0.08; Co(s) 0.89 1.13 -0.06; Co(s) -0.77 -1.21 -0.06"}, "doubts": ["Some of these results are doubtful; see the notes after them."], "notes_on_the_results": {"doubts": ["In DFT 2 of its 5 starts didn't stay whole, and the lowest of those became AlH(CH2CHCH2)* + H*, so this minimum may be a high and short-lived one, whose energy is no guide to how strongly the face binds it."]}, "run_times": ["a search for a fragment's poses with the learned potential PET-MAD (75 atoms): 283 s on 16 vCPUs (AMD EPYC).", "relaxations with a learned potential, and not DFT (75 atoms): 14 s on one shared H100.", "rev-vdW-DF2 relaxation of a slab, 6 runs (64 to 75 atoms): 17 to 217 s each on 16 vCPUs (AMD EPYC, Intel Xeon).", "rev-vdW-DF2 single point on a slab, with a search for lower electronic states, 4 runs (64 to 75 atoms): 11 to 504 s each on 16 vCPUs (AMD EPYC).", "r²SCAN+rVV10 single point on a slab, with a search for lower electronic states, 2 runs (64 to 75 atoms): 62 to 126 s each on 16 vCPUs (AMD EPYC).", "optB88-vdW single point on a slab, with a search for lower electronic states, 2 runs (64 to 75 atoms): 23 to 38 s each on 16 vCPUs (AMD EPYC).", "RPBE single point on a slab, with a search for lower electronic states, 2 runs (64 to 75 atoms): 15 to 30 s each on 16 vCPUs (AMD EPYC).", "rev-vdW-DF2 force constants of an adsorbate by finite differences in the DFT code, 2 runs (75 atoms): 335 to 384 s each on 16 vCPUs (AMD EPYC)."]}